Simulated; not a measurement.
{"formula": "Ba2SrIn2O6", "space_group": "I4/mmm", "property": "orbital make-up of the electronic states", "method": {"name": "r²SCAN, with Löwdin's projections of the states", "program": "our DFT code", "known_error": "In our tests on 61 crystals, our DFT code and VASP agreed within 0.05 eV on a centre and 1 point on a share nine times in ten, but another choice of orbitals often changes a share by 10 to 60% of itself, and typically moves a centre by 0.1 eV, or by 0.3 for an early metal's d and 0.7 for a metal's p."}, "notes": ["Our DFT code projects the states on free atoms' orbitals, made orthogonal by Löwdin's method, and our own script averages over energy, so counts and shares are approximate.", "A shell's centre is the mean energy of the middle 80% of its filled states, over all its element's atoms, and its marks are the means around their 10% and 90% points. Its count includes its share of the bonds, so a formally empty shell has one too.", "What a shell has below the lowest energy that is counted, as in the 2s bands of N, O and F, is left out, so its count can be short.", "Energies are from the valence-band top, and states are counted down to −12 eV, or −17 for Ba 5p and In 5s. A shell may have gaps between its marks, so its centre is a mean and needn't be a level. Weight in a distant band can pull a mark far out, and the centre too.", "The shares of the highest filled and the lowest empty state are means over any states that are degenerate with them. Those within 0.3 eV can differ, since a flatter band nearby can outweigh that state.", "The rest of the states lies in shells that aren't named, such as most elements' outer s, or in no orbital, as between the atoms. At the lowest empty state it is so large that the named shells are a poor description. Most metals' empty p shells aren't projected on, so their neighbours' counts and shares take in part of that weight.", "The empty d shells of Ba and Sr are projected on for the shares, and not for the counts.", "The d shells of Ba and Sr are wide enough to take in part of the neighbours' states, so their weight in the filled states can be too high.", "These states are calculated without spin–orbit coupling, which would split Ba 5p and In 5p.", "The remaining notes are on the crystal's structure and ground state.", "The gap of an oxide of Zn, Cd, In or tetravalent Sn in r²SCAN is often half the real one."], "structure": {"cell": {"a": 4.164, "c": 21.046}, "sites": [["Ba", "4e", 0, 0, 0.1814], ["Sr", "2a", 0, 0, 0], ["In", "4e", 0, 0, 0.4033], ["O", "4e", 0, 0, 0.3038], ["O", "8g", 0, 0.5, 0.0775]], "relaxed_in": "r²SCAN", "starting_structure": "a calculated one, made by putting other elements into a structure from the Materials Project or the Crystallography Open Database and relaxing it with the learned potential PET-OMat"}, "values": {"filled_shells": {"Ba 5p": {"electrons_per_atom": 5.9, "centre_eV": -11.18, "lower_mark_eV": -11.5, "upper_mark_eV": -10.7}, "In 5s": {"electrons_per_atom": 0.6, "centre_eV": -5.01, "lower_mark_eV": -6.6, "upper_mark_eV": -3.4}, "In 5p": {"electrons_per_atom": 0.8, "centre_eV": -2.87, "lower_mark_eV": -6.0, "upper_mark_eV": -1.5}, "O 2p": {"electrons_per_atom": 5.2, "centre_eV": -1.63, "lower_mark_eV": -3.7, "upper_mark_eV": -0.7}}, "shares_within_0.3_eV_of_the_valence_band_top_percent": {"O 2p": 93, "the rest": 6}, "shares_within_0.3_eV_of_the_conduction_band_bottom_percent": {"In 5s": 31, "O 2p": 17, "In 5p": 11, "Sr 4d": 6, "Ba 5d": 1, "the rest": 34}, "shares_of_the_highest_filled_state_percent": {"O 2p": 93, "the rest": 7}, "shares_of_the_lowest_empty_state_percent": {"In 5s": 32, "O 2p": 12, "In 5p": 10, "Sr 4d": 5, "the rest": 41}}, "ground_state": {"method": "r²SCAN", "program": "our DFT code", "energy_above_hull_meV_per_atom": 0, "magnetic_order": "none"}, "notes_on_the_results": {"notes": ["The highest energy at which Ba 5p holds most of the states is −10.90 eV, and the next band begins 4.40 eV above that."]}, "run_times": {"this_property": ["Our DFT code, r²SCAN single point with density of states, 2 runs (11 atoms, 6×6×6 k-mesh, 14×14×14 k-mesh for the density of states): 14 to 18 s each on 16 vCPUs (AMD EPYC).", "Of these, the runs added for the analysis of the shells (methods run: r²SCAN) used 4.8 vCPU-minutes.", "Of these, the runs added for the analysis of the band edges (methods run: r²SCAN) used 3.7 vCPU-minutes.", "A calculation may also rest on runs that weren't added for it."]}}